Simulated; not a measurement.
{"formula": "Ti2VPd", "space_group": "P4_2/mmc", "property": "relaxed structure and formation energy", "method": {"name": "r²SCAN", "program": "dft", "known_error": "On magnetic metals in our tests, it missed measured formation enthalpies by 0.08 eV per atom and volumes by 2% on average. Its competing phases and elements may have used any of our builds. Put on one zero, their energies agreed within 0.13 meV per atom in nine of ten, but about one magnetic run in fifty ended in another state."}, "notes": ["A learned potential took the relaxation's first steps, and DFT finished it. No distortion of lower symmetry was looked for, except any that an order of spins or orbitals brings, so the crystal may be unstable against one.", "The hull is built from a list of measured and predicted phases of these elements, in the same method. Most of those were relaxed by a learned potential and then loosely by DFT, which in a few left the potential's cell as it was.", "In our tests the cohesive energies of 22 transition metals missed by 0.4 eV per atom on average, and a compound carries its elements' errors in proportion.", "The states at the Fermi level are averaged over about 0.1 eV.", "The formation energy is relative to ω-Ti (lower in r²SCAN than its usual form), bcc V and fcc Pd (ferromagnetic in r²SCAN, unlike the real metal; the moments lower that metal by about 10 meV per Pd atom).", "r²SCAN can give a metal moments that are too large, or that the real one lacks, and can choose the wrong order."], "caution": "Some of these results are doubtful; see the notes after them.", "structure": {"cell": {"a": 4.984, "c": 4.94}, "sites": [["Ti", "4j", 0.2539, 0, 0], ["V", "2f", 0.5, 0.5, 0.25], ["Pd", "2c", 0, 0.5, 0]], "relaxed_in": "r²SCAN", "before_relaxation": {"source": "a calculated one from the Open Quantum Materials Database", "space_group": "P4_2/mmc", "cell": {"a": 4.969, "c": 4.913}, "sites": [["Ti", "4j", 0.2536, 0, 0], ["V", "2f", 0.5, 0.5, 0.25], ["Pd", "2c", 0, 0.5, 0]]}}, "values": {"formation_energy_eV_per_atom": -0.286, "energy_above_hull_meV_per_atom": 66, "cohesive_energy_eV_per_atom": 4.82, "band_gap_eV": 0.0, "states_at_fermi_level_per_eV_per_atom": 1.09, "unenhanced_sommerfeld_coefficient_mJ_per_K2_per_mol_of_atoms": 2.57, "density_g_per_cm3": 6.85, "volume_Å3_per_atom": 15.34, "magnetic_order": "antiferromagnetic", "kind_of_order_is_decided_in_this_method": true, "net_moment_μB_per_formula_unit": 0.0, "dimensions_of_bonding": 3, "is_polar": false, "nearest_neighbours_Å": {"Ti–Ti": 2.45, "V–V": 2.47, "Ti–Pd": 2.76}, "neighbours": {"Ti": "6 Ti (1 at 2.45, 1 at 2.53 and 4 at 3.05 Å), 4 Pd (2 at 2.76 and 2 at 2.79 Å) and 4 V at 3.04 Å", "V": "2 V at 2.47 Å (180° apart), 4 Pd at 2.78 Å and 8 Ti at 3.04 Å", "Pd": "8 Ti (4 at 2.76 and 4 at 2.79 Å) and 4 V at 2.78 Å [icosahedron]"}, "lowest_mixture_of_other_formulas": [{"formula": "Ti2V2Pd", "space_group": "I4/mmm", "share_of_atoms": 0.625, "formation_energy_eV_per_atom": -0.288, "structure_is_by_analogy": true}, {"formula": "Ti2Pd", "space_group": "I4/mmm", "share_of_atoms": 0.375, "formation_energy_eV_per_atom": -0.453, "structure_is_from": "the Materials Project"}], "energy_above_that_mixture_meV_per_atom": 64}, "notes_on_the_results": {"notes": ["The crystal lies 66 meV per atom above another structure of this formula, one from OQMD in space group P4/mmm. That structure has a formation energy of −0.352 eV per atom and 15.4 Å³ per atom, and is listed with 4 atoms in its primitive cell. On its own mesh of k-points, that structure's gap is zero in r²SCAN."]}, "run_times": {"relaxation_and_ground_state": ["The learned potential PET-OMat, first guess at the structure, which DFT may not use (8 atoms): 12 s on 4 vCPUs (Intel Xeon).", "r²SCAN single point, 14 runs: from 8 s (8 atoms, 384 k-points, light settings) to 86 s (8 atoms, 686 k-points, spin-polarised) on 4 vCPUs (Intel Xeon), summing to 7.3 min.", "r²SCAN single point, 3 runs (spin-polarised): from 27 s (8 atoms, 360 k-points, light settings) to 37 s (16 atoms, 7×7×7 k-mesh) on 16 vCPUs (Intel Xeon), summing to 99 s.", "r²SCAN relaxation, 2 runs (8 atoms, 320 k-points, 5 steps): 21 s each on 4 vCPUs (Intel Xeon).", "r²SCAN relaxation, 2 runs (spin-polarised): 25 s (8 atoms, 320 k-points, 5 steps) and 86 s (16 atoms, 192 k-points, 6 steps) on 16 vCPUs (Intel Xeon).", "r²SCAN single point with band energies (8 atoms, 686 k-points, bands at 186 k-points, spin-polarised): 51 s on 16 vCPUs (Intel Xeon).", "Together these used 1.7 vCPU-hours."]}}